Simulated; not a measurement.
{"formula": "TlPa2Cl8", "space_group": "P-1", "property": "relaxed structure and formation energy", "method": {"name": "r²SCAN+rVV10", "program": "dft", "known_error": "On compounds of Pa to Cm in our tests, with or without rVV10, it missed over 50 measured formation enthalpies by 0.07 to 0.08 eV per atom and 147 volumes by 2.2% on average. Its competing phases and elements may have used any of our builds. Put on one zero, their energies agreed within 0.13 meV per atom in nine of ten, but about one magnetic run in fifty ended in another state."}, "notes": ["A learned potential took the relaxation's first steps, and DFT finished it. No distortion of lower symmetry was looked for, except any that an order of spins or orbitals brings, so the crystal may be unstable against one.", "The values with spin–orbit coupling rest on a further run, with no atom moved and the spins started along c. All the others leave it out. With Pa to Cm we haven't tested the coupling's effect on the formation energy against measurement, and it can differ much between functionals and between programs.", "The hull is built from a list of measured and predicted phases of these elements, in the same method. Most of those were relaxed by a learned potential and then loosely by DFT, which in a few left the potential's cell as it was.", "In our tests the cohesive energies of Th to Cm missed by up to 1 eV per atom.", "Without spin–orbit coupling, which lowers free atoms of Tl, Pb, Bi and Po, the cohesive energy is too high.", "A label such as Cl1 counts that element's sites, in the structure's order.", "The formation energy is relative to hcp Tl, tetragonal Pa and Cl₂ molecules.", "Our list of phases has no other structure of this formula, so none was compared.", "Few compounds of Pa have been made, so a missing competing phase is likelier than usual.", "A partly filled 5f shell has several states in r²SCAN, and a calculation can end in one that is up to 0.1 eV per atom above the lowest, with another gap and another ranking of the magnetic orders. An order of the 5f electrons can distort a crystal far more here than it really does: in our tests it strained a cubic one by 3.5%.", "The moments on protactinium are the spins alone, without the orbital moment, which opposes the spin and is usually as large or larger. The real moments on protactinium, and their order, may be quite different, or they may vanish.", "Protactinium has no stable isotope, so this crystal is radioactive.", "r²SCAN+rVV10 can give a metal moments that are too large, or that the real one lacks, and can choose the wrong order."], "caution": "Some of these results are doubtful; see the notes after them.", "values": {"formation_energy_eV_per_atom": -2.096, "energy_above_hull_meV_per_atom": 0, "cohesive_energy_eV_per_atom": 4.51, "band_gap_eV": 0.0, "states_at_fermi_level_per_eV_per_atom": 0.35, "unenhanced_sommerfeld_coefficient_mJ_per_K2_per_mol_of_atoms": 0.83, "density_g_per_cm3": 5.5, "volume_Å3_per_atom": 26.1, "magnetic_order": "ferromagnetic", "kind_of_order_is_decided_in_this_method": false, "net_moment_μB_per_formula_unit": 3.0, "formation_energy_with_spin_orbit_eV_per_atom": -2.065, "band_gap_with_spin_orbit_eV": 0.0, "states_at_fermi_level_with_spin_orbit_per_eV_per_atom": 0.42, "dimensions_of_bonding": 3, "is_polar": false, "nearest_neighbours_Å": {"Pa–Cl": 2.77, "Tl–Cl": 3.24}, "neighbours": {"Tl": "10 Cl at 3.24 to 3.48 Å", "Pa": "8 Cl at 2.77 to 2.91 Å [PaCl₈ triangular dodecahedron]", "Cl1": "2 Pa at 2.81 and 2.90 Å (147° apart) and 1 Tl at 3.24 Å", "Cl2": "2 Pa at 2.77 and 2.83 Å (107° apart) and 1 Tl at 3.39 Å", "Cl3": "2 Pa at 2.77 and 2.86 Å (110° apart) and 1 Tl at 3.45 Å", "Cl4": "2 Pa at 2.82 and 2.91 Å (109° apart) and 2 Tl at 3.29 and 3.48 Å"}, "lowest_mixture_of_other_formulas": [{"formula": "PaCl4", "space_group": "I4_1/a", "share_of_atoms": 0.909, "formation_energy_eV_per_atom": -2.297, "structure_is_by_analogy": true}, {"formula": "Tl", "share_of_atoms": 0.091}], "energy_above_that_mixture_meV_per_atom": -8}, "structure": {"cell": {"a": 5.468, "b": 7.193, "c": 7.939, "alpha": 111.03, "beta": 93.81, "gamma": 97.17}, "sites": [["Tl", "1a", 0, 0, 0], ["Pa", "2i", 0.4951, 0.3283, 0.6884], ["Cl", "2i", 0.009, 0.6983, 0.2203], ["Cl", "2i", 0.2178, 0.3746, 0.4046], ["Cl", "2i", 0.3462, 0.9282, 0.6397], ["Cl", "2i", 0.4692, 0.706, 0.9572]], "relaxed_in": "r²SCAN+rVV10", "before_relaxation": {"source": "a calculated one from the Alexandria database", "space_group": "C2/m", "cell": {"a": 8.657, "b": 12.793, "c": 5.518, "beta": 100.1}, "sites": [["Tl", "2a", 0, 0, 0], ["Pa", "4h", 0, 0.3197, 0.5], ["Cl", "4g", 0, 0.2605, 0], ["Cl", "4i", 0.397, 0, 0.2214], ["Cl", "8j", 0.191, 0.1371, 0.5783]]}}, "notes_on_the_results": {"notes": ["The states at the Fermi level are averaged over about 0.1 eV. Its bands overlap so little that this average may be what gives it most of them, so they and the Sommerfeld coefficient are only rough.", "The crystal's relaxation began in space group C2/m with 11 atoms in the primitive cell, and didn't keep that symmetry.", "Through its 10 Cl, Tl shares faces with 2 Pa, edges with 2 Tl and 4 Pa, and corners with 6 Pa. Through its 8 Cl, Pa shares a face with 1 Tl, edges with 2 Tl and 3 Pa, and corners with 3 Tl and 2 Pa.", "The PaCl₄ in the mixture lies 2 meV per atom below a measured form, which is in space group I4_1/amd (COD 4031206).", "The magnetic order is undecided, since the lowest states are too close to rank with confidence.", "Any gap is under 0.05 eV, as the valence and conduction bands touch or nearly do. r²SCAN puts the filled 5f levels of protactinium too high and the empty ones too low, which can close a gap, and then makes its magnetic order unreliable. Such salts are usually insulators, so the real crystal may well have a gap."]}, "run_times": {"relaxation_and_ground_state": ["The learned potential PET-MAD, first guess at the structure, which DFT may not use (11 atoms): 10 s on 4 vCPUs (AMD EPYC).", "r²SCAN+rVV10 single point (11 atoms, 36 k-points, spin-polarised): 2.3 min on 4 vCPUs (Intel Xeon).", "r²SCAN+rVV10 single point, 8 runs (spin-polarised, light settings): from 27 s (11 atoms, 80 k-points) to 61 s (22 atoms, 40 k-points) on 16 vCPUs, summing to 5.6 min.", "r²SCAN+rVV10 relaxation, 3 runs (11 atoms, spin-polarised): from 3.3 min (324 k-points, 2 steps) to 6.2 min (360 k-points, 2 steps) on 16 vCPUs (Intel Xeon), summing to 13 min.", "r²SCAN+rVV10 single point (11 atoms, 80 k-points, light settings): 16 s on 4 vCPUs (Intel Xeon).", "r²SCAN+rVV10 single point, 10 runs (spin-polarised): from 12 s (22 atoms, 40 k-points, light settings) to 1.7 min (11 atoms, 324 k-points) on 16 vCPUs, summing to 6.2 min.", "r²SCAN+rVV10 relaxation, 7 runs (22 atoms, spin-polarised): from 39 s (36 k-points, 2 steps) to 3.9 min (80 k-points, 9 steps) on 16 vCPUs (Intel Xeon), summing to 16 min.", "r²SCAN+rVV10 single point with band energies, 2 runs (11 atoms, 324 k-points, spin-polarised): 53 s (bands at 53 k-points) and 73 s (bands at 428 k-points) on 16 vCPUs (Intel Xeon).", "r²SCAN+rVV10 single point with density of states (11 atoms, 72 k-points, 576-point k-mesh for the density of states, spin-polarised): 2.6 min on 16 vCPUs (Intel Xeon).", "r²SCAN+rVV10+SOC single point with density of states (11 atoms, 72 k-points, 576-point k-mesh for the density of states): 5.3 min on 16 vCPUs (AMD EPYC).", "Together these used 14 vCPU-hours."]}}